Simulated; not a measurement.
{"formula": "AuS2O6F2", "space_group": "P-1", "property": "Bader charges", "method": {"name": "r²SCAN+rVV10, with Bader's analysis of the density", "program": "our DFT code", "known_error": "In our tests on over 100 crystals, our DFT code's and VASP's mean charges of an element differed by 0.01 e in the median, and by about 0.3 e at most, in perchlorates, where our DFT code's match a calculation with all the electrons."}, "notes": ["Sites are numbered by element in the order of the structure's list, and are given only where an element's atoms differ by 0.05 e or more.", "A Bader charge is not an oxidation state: in a salt it's usually smaller, and in an alloy it also counts how the atoms share the space.", "Our own script averages the atoms' charges, and gives any maximum of the density on a bond between two like atoms of a non-metal or metalloid to those atoms.", "The values leave out spin–orbit coupling.", "The remaining notes are on the crystal's structure and ground state.", "Without a U, the gap in r²SCAN+rVV10 of a compound with moments on an open d shell can be several times too narrow.", "r²SCAN+rVV10 can choose the wrong magnetic order, or give one to a crystal that really has none."], "caution": "The crystal's structure or ground state is in some doubt; see the notes after the results.", "values": {"mean_charges_e": {"Au": 1.16, "S": 4.06, "O": -1.31, "F": -0.72}, "charges_of_unlike_sites_e": {"O1": -1.28, "O2": -1.35, "O3": -1.29}, "mean_basin_volumes_Å3": {"Au": 19.2, "S": 3.7, "O": 15.6, "F": 14.6}}, "structure": {"cell": {"a": 4.863, "b": 5.053, "c": 6.986, "alpha": 91.05, "beta": 96.29, "gamma": 114}, "sites": [["Au", "1a", 0, 0, 0], ["S", "2i", 0.3306, 0.6906, 0.7497], ["O", "2i", 0.0537, 0.6778, 0.8229], ["O", "2i", 0.3677, 0.4255, 0.7577], ["O", "2i", 0.4033, 0.0407, 0.1828], ["F", "2i", 0.2728, 0.7379, 0.5319]], "relaxed_in": "r²SCAN+rVV10", "starting_structure": "a calculated one from the Alexandria database"}, "ground_state": {"method": "r²SCAN+rVV10", "program": "our DFT code", "energy_above_hull_meV_per_atom": 34, "magnetic_order": "antiferromagnetic"}, "notes_on_the_results": {"notes": ["The basins leave out 4% of the cell, where the density is under 0.001 electrons per bohr³.", "The remaining notes are on the crystal's structure and ground state.", "The crystal's relaxation began in space group P-3 with 11 atoms in the primitive cell, and didn't keep that symmetry.", "Against the structure on which the magnetic orders were first compared, the lowest one's relaxation strains the crystal by up to 9.7% and shifts atoms by up to 0.58 Å."]}, "run_times": {"this_property": ["Our DFT code, r²SCAN+rVV10 single point with Bader charges (22 atoms, 144 k-points, spin-polarised): 65 s on 16 vCPUs (AMD EPYC)."]}}